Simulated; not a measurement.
{"title": "SiH₃(g) + H* → SiH₄(g), at a surface Ge atom on H-covered Ge(111)", "sort": "abstraction by a radical", "process": "epitaxy on Ge from the vapour, or its doping, pretreatment or contamination", "equation": "SiH₃(g) + H* → SiH₄(g)", "surface": "H-covered Ge(111): unreconstructed. Each dangling bond bears H. The site is a surface Ge atom. In the equation, * marks a group on the surface.", "molecules": ["the silyl radical"], "series": [{"series": "abstraction by a radical, as the reaction changes (crystal: Ge; face: (111); cover of the other sites: H; at a surface Ge atom)", "what_changes": "the reaction", "here": "SiH₃(g) + H* → SiH₄(g)"}, {"series": "abstraction by a radical, as the crystal changes (reaction: SiH₃(g) + H* → SiH₄(g); face: (111); cover of the other sites: H)", "what_changes": "the crystal", "here": "Ge, at a surface Ge atom"}, {"series": "abstraction by a radical, as the face changes (reaction: SiH₃(g) + H* → SiH₄(g); crystal: Ge; cover of the other sites: H; at a surface Ge atom)", "what_changes": "the face", "here": "(111)"}], "method": {"slab": "The slab has 8 atomic layers, and was built at the bulk's r²SCAN+rVV10 lattice constants. Its lowest two layers are held, as is the underside's ending of H. The top's reconstruction and cover were chosen, and weren't tested against others. For this record DFT relaxed all but the 27 held atoms of the slab's 90 (Ge₇₂H₁₈), in a periodic cell of 12.00 by 12.00 Å at 120° (1.25 nm²) that is 30 Å high.", "dft": "Plane-wave PAW DFT in our DFT code, with a cutoff of 510 eV (around which the plane waves fade out), a 2×2 mesh of k-points shifted from Γ by 0.5 and 0.5 of a step, Gaussian smearing of 0.02 eV and a dipole correction. Each gas is one molecule in a box, at the same cutoff. Structures were converged on r²SCAN+rVV10's own forces, to 0.03 eV/Å unless a doubt says otherwise, by our optimiser, in which a learned potential only chooses the next point. Each energy is then a single point with a search for lower electronic states, magnetic ones included. The values in HSE06-D3(BJ), rev-vdW-DF2 and RPBE are such single points on r²SCAN+rVV10's structures, and not those methods' own minima or saddles. RPBE has no dispersion term, so can put a state that dispersion binds, as it does a large adsorbed molecule, far too high.", "search": "Paths were searched with the potential PET-MAD (PET-MAD-S 1.6, learned from r²SCAN without spin), with D3(BJ) added. From 1 choice of reacting atoms it relaxed 101 poses with the bonds half made, tried to climb from 9 of them to saddles, and drove the bonds from 10 other starts, and found 12 paths, repeats included. One of the lowest paths was then tried in DFT. A lower path, or another reaction altogether, may exist. Any barrier between the gas and the path's start wasn't searched for in DFT.", "clusters": "A value “on a cluster” is the slab's in HSE06-D3(BJ), plus the named method's less HSE06-D3(BJ)'s on H19Ge7Si, which is cut from each structure around the reacting atoms, with H on its 13 cut bonds. A gas is its own cluster. Those runs are our DFT code's, all-electron and scalar-relativistic, with the functionals in x2c-TZVPPall with added diffuse functions, and with no counterpoise correction. Whatever the cluster leaves out, such as most of a molecule's binding by dispersion, stays the hybrid's. As a test of the cut, the change from r²SCAN+rVV10 to HSE06-D3(BJ) in the reaction energy differs by 0.01 eV between cluster and slab, or 1% of that value.", "zero_point_terms": "They are harmonic, from the vibrations of 9 atoms at and around the reacting bonds, with all the others held. Each is for r²SCAN+rVV10's own states, and needn't suit a method whose value is between others.", "warnings": "The optimiser's points go through the program's interface for dynamics, which can warn of a trajectory's energy whenever the search jumps to an unrelated structure. A real change of electronic state at a given structure shows against its single point, and is then listed as a doubt."}, "known_errors": ["This sort of step missed our check against measurements. Against 3 measured activation energies for an H atom to take hydrogen from silicon or diamond, with zero-point terms added and the lowest of our mechanisms for each, r²SCAN+rVV10 was off by 0.15 eV on average (131% of their mean size), and too low in each. Most of that error is diamond's, as silicon has almost no barrier.", "In 94 random steps of this kind, a second search with two to four times the tries found a path more than 0.1 eV lower, or one with no barrier, in 6, where barriers averaged 1.0 eV. Six slower ones hadn't ended, and neither search can find a mechanism that wasn't among its routes.", "On our structures, mostly of non-metals, VASP's single points repeated 133 of r²SCAN+rVV10's barriers to 0.008 eV on average (1% of their mean size), and 159 reaction energies to 0.012 eV (1%). A finer k-mesh moved such values by under 0.01 eV on average (under 1%), and by 0.17 eV at most.", "Energies are electronic ones, extrapolated to no smearing, with no zero-point, thermal or entropy terms and no spin–orbit coupling. They hold for this slab and coverage, and the slab's size wasn't varied for this case."], "doubts": ["Some of these results are doubtful; see the notes after them."], "reacting_bonds": {"site_and_mechanism": "the radical bonds to the H atom", "bonds_to_form": ["Si91–H89"], "bonds_to_break": ["Ge5–H89"]}, "outcome": "No barrier was found along this path. DFT followed it downhill to the reacted state. It starts 0.08 eV below the reactants apart, with the gas's nearest atom 3.3 Å from one of the surface's. The gas can also stay whole, as the adsorbed complex, and the barrier from that is unknown. The path's largest rise is from the path's end to the products apart.", "values": [{"quantity": "barrier from the path's start to its end", "definition": "No saddle was found, in r²SCAN+rVV10. The other methods didn't test that.", "eV": {"r²SCAN+rVV10": 0.0}}, {"quantity": "largest rise", "definition": "Each method's own largest rise from one state to a later one, between the reactants and the products, among the states that it calculated, but for the adsorbed complex. In r²SCAN+rVV10 it's from the path's end to the products apart.", "eV": {"r²SCAN+rVV10": 0.15, "HSE06-D3(BJ)": 0.25, "rev-vdW-DF2": 0.15, "RPBE": 0.0, "ωB97M-V on a cluster": 0.21}, "agreement": "The slab's 3 methods with dispersion span 0.10 eV, or 67% of r²SCAN+rVV10's value.", "zero_point_term_to_add_eV": {"r²SCAN+rVV10": -0.03}}, {"quantity": "adsorption energy", "definition": "The energy of the adsorbed complex less that of the reactants apart. It's negative where the gas binds. The value includes a change of the surface's own, in which Ge5–Ge18 parted. Only places near the reacting sites were searched.", "eV": {"r²SCAN+rVV10": -0.32, "HSE06-D3(BJ)": -0.35, "rev-vdW-DF2": -0.58, "RPBE": -0.07, "ωB97M-V on a cluster": null}, "agreement": "The slab's 3 methods with dispersion agree on the sign, and span 0.26 eV, or 81% of r²SCAN+rVV10's value. RPBE, without dispersion, has the same sign as r²SCAN+rVV10.", "zero_point_term_to_add_eV": {"r²SCAN+rVV10": 0.09}}, {"quantity": "reaction energy", "definition": "The energy of the products apart less that of the reactants apart. It's negative where the step releases energy. The surface after was relaxed from this path's end, and may not be in its lowest form.", "eV": {"r²SCAN+rVV10": -0.83, "HSE06-D3(BJ)": -0.85, "rev-vdW-DF2": -0.95, "RPBE": -0.93, "ωB97M-V on a cluster": -0.94}, "agreement": "The slab's 3 methods with dispersion agree on the sign, and span 0.12 eV, or 14% of r²SCAN+rVV10's value. RPBE, without dispersion, has the same sign as r²SCAN+rVV10.", "zero_point_term_to_add_eV": {"r²SCAN+rVV10": 0.07}}, {"quantity": "reaction energy before anything leaves", "definition": "The energy of the path's end less that of the reactants apart.", "eV": {"r²SCAN+rVV10": -0.98, "HSE06-D3(BJ)": -1.1, "rev-vdW-DF2": -1.1, "RPBE": -0.79, "ωB97M-V on a cluster": -1.15}, "agreement": "The slab's 3 methods with dispersion agree on the sign, and span 0.12 eV, or 12% of r²SCAN+rVV10's value. RPBE, without dispersion, has the same sign as r²SCAN+rVV10.", "zero_point_term_to_add_eV": {"r²SCAN+rVV10": 0.1}}, {"quantity": "desorption energy of what leaves", "definition": "The energy of the products apart less that of the path's end. It includes the surface's relaxation afterwards, and no barrier to it was searched for.", "eV": {"r²SCAN+rVV10": 0.15, "HSE06-D3(BJ)": 0.25, "rev-vdW-DF2": 0.15, "RPBE": -0.14, "ωB97M-V on a cluster": 0.21}, "agreement": "The slab's 3 methods with dispersion agree on the sign, and span 0.10 eV, or 67% of r²SCAN+rVV10's value. RPBE, without dispersion, has the opposite sign to r²SCAN+rVV10.", "zero_point_term_to_add_eV": {"r²SCAN+rVV10": -0.03}}], "notes": ["In HSE06-D3(BJ) the total moment of the adsorbed complex doesn't fit the number of electrons, since levels are partly filled over the k-points. A state with a gap may lie lower in that method.", "ωB97M-V on a cluster gave no energy for the adsorbed complex. A closed shell or a doublet on the cluster can't stand for the slab's spin."], "states": {"about": "All of these are r²SCAN+rVV10's, unless a key names another method. An atom's number is its place in the cell, and a bonded neighbour is any atom within about 1.3 times the sum of the covalent radii, which at a saddle can be a mere contact. Energies count from the surface before the step, with any arriving gas far away. Stiff vibrations are the harmonic ones above 1300 cm⁻¹, of the atoms around the reacting bonds alone. Bader's charges are left out where their basins were doubtful, and on a slab with covalent bonds between like atoms, where their signs can mislead. Löwdin's are on another scale, and are too positive by the electrons that their orbitals miss, as their mean shows. Atoms' moments are Hirshfeld's. A slab's gap and edges are those of the whole thin slab at its k-points, surface states and underside included, so they aren't the material's own. Those points omit Γ, so they can overstate even the slab's gap, and serve only to compare states. Where a molecule has no bound empty level, its LUMO is a state of its box. The dipole is the whole cell's, and is positive where its positive end is on top.", "in_order": [{"state": "the surface before the step", "is": "a minimum", "lengths_Å": {"Ge5–H89": 1.54}, "stiff_vibrations_per_cm": [2036], "bonded_neighbours_Å": {"Ge5": "H89 1.54, Ge14 2.44, Ge18 2.44, Ge17 2.44", "H89": "Ge5 1.54"}, "loewdin_charges_e": {"Ge5": 0.1, "H89": -0.02, "mean of all atoms": 0.03}, "gap_eV": {"r²SCAN+rVV10": 1.32, "HSE06-D3(BJ)": 1.65}, "band_edges_from_the_vacuum_eV": {"r²SCAN+rVV10": {"highest_filled": -4.62, "lowest_empty": -3.3}, "HSE06-D3(BJ)": {"highest_filled": -4.78, "lowest_empty": -3.13}}, "dipole_e_Å": 0.01}, {"state": "the arriving gas", "is": "a molecule of SiH₃", "stiff_vibrations_per_cm": [2203, 2240, 2241], "bonded_neighbours_Å": {"Si91": "H94 1.48, H92 1.48, H93 1.48"}, "loewdin_charges_e": {"Si91": 0.39, "mean of all atoms": 0.05}, "moments_muB": {"molecule": 1.0, "Si91": 0.86}, "homo_lumo_gap_eV": {"r²SCAN+rVV10": 2.72, "HSE06-D3(BJ)": 3.07}}, {"state": "the adsorbed complex", "is": "a minimum off the path, the lowest that was found with the gas whole, which may lie at another site", "energy_eV": -0.32, "lengths_Å": {"Si91–Ge5": 2.39, "Si91–Ge18": 3.58}, "stiff_vibrations_per_cm": [1866, 2199, 2211, 2237], "bonded_neighbours_Å": {"Ge5": "H89 1.57, Si91 2.39, Ge17 2.44, Ge14 2.48", "Ge18": "Ge27 2.43, Ge6 2.43, Ge9 2.46", "Si91": "H93 1.48, H94 1.49, H92 1.49, Ge5 2.39"}, "loewdin_charges_e": {"Ge5": 0.04, "Ge18": -0.07, "Si91": 0.44, "mean of all atoms": 0.03}, "gap_eV": {"r²SCAN+rVV10": 0.0, "HSE06-D3(BJ)": 0.0}, "dipole_e_Å": -0.08, "other_bonds_since_the_reactants": "Ge5–Si91 formed, and Ge5–Ge18 parted"}, {"state": "the path's start", "is": "no minimum, but the point from which DFT's free relaxation began, as the potential's search placed it", "energy_eV": -0.08, "lengths_Å": {"Si91–H89": 3.31, "Ge5–H89": 1.55}}, {"state": "the path's end", "is": "a minimum", "energy_eV": -0.98, "lengths_Å": {"Si91–H89": 1.49, "Ge5–H89": 3.06}, "stiff_vibrations_per_cm": [2203, 2229, 2234, 2236], "bonded_neighbours_Å": {"Ge5": "Ge18 2.44, Ge14 2.44, Ge17 2.44", "H89": "Si91 1.49", "Si91": "H92 1.48, H93 1.48, H94 1.48, H89 1.49"}, "loewdin_charges_e": {"Ge5": 0.02, "H89": -0.1, "Si91": 0.54, "mean of all atoms": 0.03}, "moments_muB": {"cell": 1.0, "Ge5": 0.51}, "gap_eV": {"r²SCAN+rVV10": 0.54, "HSE06-D3(BJ)": 0.86}, "dipole_e_Å": -0.02}, {"state": "the surface after the step", "is": "a minimum", "bonded_neighbours_Å": {"Ge5": "Ge18 2.44, Ge14 2.44, Ge17 2.44"}, "loewdin_charges_e": {"Ge5": 0.01, "mean of all atoms": 0.03}, "moments_muB": {"cell": 1.0, "Ge5": 0.53}, "gap_eV": {"r²SCAN+rVV10": 0.52, "HSE06-D3(BJ)": 0.84}, "band_edges_from_the_vacuum_eV": {"r²SCAN+rVV10": {"highest_filled": -4.66, "lowest_empty": -4.14}, "HSE06-D3(BJ)": {"highest_filled": -4.8, "lowest_empty": -3.96}}, "dipole_e_Å": -0.02}, {"state": "the leaving gas", "is": "a molecule of SiH₄", "lengths_Å": {"Si91–H89": 1.48}, "stiff_vibrations_per_cm": [2238, 2242, 2243, 2243], "bonded_neighbours_Å": {"H89": "Si91 1.48", "Si91": "H92 1.48, H93 1.48, H94 1.48, H89 1.48"}, "loewdin_charges_e": {"H89": -0.08, "Si91": 0.56, "mean of all atoms": 0.05}, "homo_lumo_gap_eV": {"r²SCAN+rVV10": 8.81, "HSE06-D3(BJ)": 9.02}}]}, "structures": {"about": "Positions in Å of the reacting groups and the atoms that hold them, with the vacuum along +z. The slab is periodic in its plane, so two bonded atoms may be printed a cell apart. The minima and saddles are r²SCAN+rVV10's.", "the path's start": "Ge5 2.01 5.77 18.11; Ge14 2.01 3.46 17.32; Ge17 0.01 6.92 17.32; Ge18 4.01 6.92 17.32; H89 2.02 5.77 19.66; Si91 1.69 5.66 22.94; H92 0.69 4.59 22.72; H93 1.04 6.99 23.02; H94 2.50 5.39 24.15", "the path's end": "Ge5 2.01 5.77 18.14; Ge14 2.01 3.47 17.34; Ge17 0.02 6.92 17.33; Ge18 4.00 6.92 17.33; H89 0.35 4.81 20.53; Si91 -0.51 4.48 21.69; H92 -1.67 3.67 21.24; H93 -0.99 5.73 22.31; H94 0.29 3.71 22.68"}, "notes_on_the_results": {"doubts": ["By the adsorbed complex, Ge5–Ge18 parted too. The equation doesn't show that, and the energies include it.", "In the adsorbed complex the total moment doesn't fit the number of electrons, since levels are partly filled. That is no true spin state of one reacting site.", "The program warned of the electronic state or energy of the path's end (changed spin)."]}, "run_times": ["relaxations with the learned potential PET-MAD and D3(BJ) (90 atoms): 14 s on 8 vCPUs (Intel Xeon).", "search for the step's paths with the learned potential PET-MAD and D3(BJ) (94 atoms): 1,112 s on 16 vCPUs (AMD EPYC).", "r²SCAN+rVV10 relaxation in our DFT code, with the learned potential PET-MAD choosing the steps, 3 runs (89 to 94 atoms): 57 to 845 s each on 16 vCPUs (AMD EPYC, Intel Xeon 6975P-C).", "r²SCAN+rVV10 single point in our DFT code, with a search for lower electronic states, 5 runs (89 to 94 atoms): 137 to 685 s each on 16 vCPUs (AMD EPYC, Intel Xeon).", "r²SCAN+rVV10 relaxation of a molecule in our DFT code, with the learned potential PET-MAD choosing the steps, 2 runs (4 to 5 atoms): 15 to 36 s each on 8 vCPUs (AMD EPYC).", "r²SCAN+rVV10 single point of a molecule in our DFT code, with a search for lower electronic states, 2 runs (4 to 5 atoms): 17 to 18 s each on 8 vCPUs (AMD EPYC).", "r²SCAN+rVV10 search for saddles and their ends in our DFT code, with the learned potential PET-MAD choosing the steps (94 atoms): 3,003 s on 16 vCPUs (Intel Xeon Platinum 8488C).", "rev-vdW-DF2 single point of a molecule in our DFT code, with a search for lower electronic states, 2 runs (4 to 5 atoms): 11 to 13 s each on 8 vCPUs (AMD EPYC).", "RPBE single point of a molecule in our DFT code, with a search for lower electronic states, 2 runs (4 to 5 atoms): 7 to 8 s each on 8 vCPUs (AMD EPYC).", "HSE06-D3(BJ) single point of a molecule in our DFT code, with a search for lower electronic states, 2 runs (4 to 5 atoms): 10 to 12 s each on 8 vCPUs (AMD EPYC).", "rev-vdW-DF2 single point in our DFT code, with a search for lower electronic states (90 atoms): 99 s on 16 vCPUs (AMD EPYC).", "RPBE single point in our DFT code, with a search for lower electronic states (90 atoms): 69 s on 16 vCPUs (AMD EPYC).", "HSE06-D3(BJ) single point in our DFT code, with a search for lower electronic states (90 atoms): 29 s on one H200.", "rev-vdW-DF2 single points on 3 structures in our DFT code, with a search for lower electronic states (94 atoms): 427 s on 16 vCPUs (AMD EPYC).", "RPBE single points on 3 structures in our DFT code, with a search for lower electronic states (94 atoms): 435 s on 16 vCPUs (AMD EPYC 9R45).", "HSE06-D3(BJ) single points on 3 structures in our DFT code, with a search for lower electronic states (94 atoms): 2,462 s on 32 vCPUs (AMD EPYC 9755).", "r²SCAN+rVV10 force constants by finite differences in our DFT code, 4 runs (89 to 94 atoms): 369 to 3,020 s each on 16 vCPUs (AMD EPYC, Intel Xeon).", "r²SCAN+rVV10 force constants by finite differences in our DFT code, 2 runs (4 to 5 atoms): 54 to 109 s each on 8 vCPUs (AMD EPYC).", "single points of a molecule or a capped cluster in HSE06-D3(BJ), ωB97M-V, r²SCAN+rVV10, in a triple-zeta basis, in our DFT code, 5 runs (4 to 27 atoms): 4 to 173 s each on 8 vCPUs (AMD EPYC, Intel Xeon)."]}